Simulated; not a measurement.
{"formula": "Eu2Si2O7", "space_group": "P2_1/c", "property": "Mössbauer parameters", "of": {"nucleus": "151Eu"}, "method": {"name": "r²SCAN", "program": "dft", "known_error": "In our tests its isomer shifts missed 26 measured ones by 1.3 mm/s on average, of a range of 14."}, "notes": ["The parameters are for atoms at rest. Velocities are for the γ ray of 21.54 keV. The coupling is eQVzz, for the ground level's tabulated quadrupole moment Q of +903 mb (Stone, IAEA, INDC(NDS)-0833, 2021). A site's number counts its element's sites in the structure's order.", "The isomer shift is against EuF₃, from the density at the nucleus by a straight line that is fitted to the measured shifts of 26 sites. It spreads the shifts of Eu(II) about half as widely again as they are measured. For Eu(III) it has held only in oxides and a fluoride. Beside Cl and Br, r²SCAN left that ion partly divalent, and its shift 4 mm/s too low. We haven't compared this nucleus's calculated couplings with measured ones.", "Spin–orbit coupling is left out, which can move the gradients at and beside Eu. In our tests it moved some heavy elements' by next to nothing, and Bi's in Bi₂Se₃ by over half.", "The gradients are those of the magnetic state, whose order, uneven filling of the orbitals or slight distortion can give a site a gradient or an asymmetry that the structure's symmetry forbids.", "The line was fitted to shifts from −13.6 to +0.8 mm/s, so one outside that range may be further off.", "The remaining notes are on the crystal's structure and ground state.", "The measured crystal that matches it was made under high pressure, and may be only metastable at normal pressure.", "A real form can lie above another if it is made at high pressure or temperature. DFT can also misrank two forms, as r²SCAN puts rutile above anatase, and hcp Co above bcc.", "r²SCAN puts Eu's filled 4f levels too high, which narrows the gap of a compound of divalent Eu or closes it, and its volume can be 5% too small. It also binds trivalent Eu too weakly, by about 0.6 eV for each Eu atom beyond its usual error, in our test against measurement.", "Beside the open 4f shell of trivalent Ce, Eu or Yb, the gap in r²SCAN usually opens at the 4f levels, and was 4 to 8 times too narrow in our tests on five oxides.", "r²SCAN can choose the wrong magnetic order, or give one to a crystal that really has none."], "caution": "The crystal's structure or ground state is in some doubt; see the notes after the results.", "structure": {"cell": {"a": 6.585, "b": 6.697, "c": 12.731, "beta": 108.81}, "sites": [["Eu", "4e", 0.0294, 0.106, 0.3624], ["Eu", "4e", 0.3539, 0.175, 0.156], ["Si", "4e", 0.2066, 0.5776, 0.3922], ["Si", "4e", 0.3989, 0.6719, 0.0865], ["O", "4e", 0.0009, 0.7225, 0.3346], ["O", "4e", 0.1578, 0.1069, 0.961], ["O", "4e", 0.2247, 0.0109, 0.5511], ["O", "4e", 0.2956, 0.5095, 0.293], ["O", "4e", 0.3027, 0.6751, 0.6571], ["O", "4e", 0.3705, 0.0853, 0.3417], ["O", "4e", 0.405, 0.7156, 0.4725]], "relaxed_in": "r²SCAN", "starting_structure": "a measured one from the Crystallography Open Database"}, "values": {"sites": {"Eu1": {"isomer_shift_mm_per_s": 1.2, "quadrupole_coupling_mm_per_s": null}, "Eu2": {"isomer_shift_mm_per_s": 0.4, "quadrupole_coupling_mm_per_s": null}}, "mean_isomer_shift_mm_per_s": 0.8}, "ground_state": {"method": "r²SCAN", "program": "dft", "energy_above_hull_meV_per_atom": 17, "magnetic_order": "ferromagnetic"}, "notes_on_the_results": {"notes": ["At Eu1 the calculation gives a quadrupole coupling eQVzz of −18.47 mm/s, from Vzz = −14.7 at 50° to its shortest bond (to O) and η = 0.69, with Vzz in 10²¹ V/m².", "At Eu2 the calculation gives a quadrupole coupling eQVzz of −18.39 mm/s, from Vzz = −14.6 at 57° to its shortest bond (to O) and η = 0.71, with Vzz in 10²¹ V/m².", "No quadrupole coupling is given as a value, since the f shell isn't half full, and this calculation can't be relied on for which of its orbitals are filled.", "No hyperfine field is given, since in our tests at Eu and Gd its contact part was 3 to 8 times the whole measured field.", "The remaining notes are on the crystal's structure and ground state.", "Another structure of this formula, one from the Materials Project in space group Pnma, lies 9 meV per atom below the crystal.", "Its Eu has a moment of about 6 μB, which marks it as trivalent, or nearly so. The real trivalent ion has no moment in its ground state, since its orbital moment, which is left out here, cancels its spin. r²SCAN also puts its one empty majority-spin 4f level at or just above the Fermi level, which closes any real gap or makes it far too narrow."]}, "run_times": {"this_property": ["r²SCAN single point with electric field gradients (44 atoms, 72 k-points, spin-polarised): 2.2 min on 16 vCPUs (AMD EPYC)."]}}